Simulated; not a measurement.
{"formula": "ZnGaAlS4", "space_group": "I-4", "property": "effective masses", "method": {"name": "r²SCAN without spin–orbit coupling or phonons, as the bare bands' conductivity masses, averaged over each edge's carriers at 300 K", "program": "The DFT code and BoltzTraP2 26.3.1", "known_error": "In our tests against HSE06 with spin–orbit coupling, r²SCAN's mean masses were 8% off for the electrons of 12 semiconductors and 13% off for the holes of nine, which were mostly too light."}, "notes": ["A carrier's mass is the harmonic mean over directions.", "The distance to the next band is the least at one k-point, among the states within 0.1 eV of the edge.", "The remaining notes are on the crystal's structure and ground state.", "The gap in r²SCAN is typically 20 to 30% too narrow, by our tests."], "values": {"electron_mass_mₑ": 0.3, "electron_masses_by_direction_mₑ": {"in the ab plane": 0.29, "along c": 0.34}, "electron_density_of_states_mass_mₑ": 0.29, "effective_density_of_conduction_states_at_300_K_per_cm3": 3.9e+18, "conduction_bottom_at": "Γ", "distance_to_the_next_conduction_band_eV": 0.14, "hole_mass_mₑ": 1.2, "hole_masses_by_direction_mₑ": {"in the ab plane": 1.2, "along c": 1.2}, "hole_density_of_states_mass_mₑ": 2.9, "effective_density_of_valence_states_at_300_K_per_cm3": 1.2e+20, "valence_top_at": "Γ", "distance_to_the_next_valence_band_eV": 0.0}, "structure": {"cell": {"a": 5.311, "c": 10.383}, "sites": [["Zn", "2a", 0, 0, 0], ["Ga", "2c", 0, 0.5, 0.25], ["Al", "2b", 0, 0, 0.5], ["S", "8g", 0.2406, 0.2466, 0.6284]], "relaxed_in": "r²SCAN", "starting_structure": "a calculated one from the Materials Project"}, "ground_state": {"method": "r²SCAN", "program": "dft", "energy_above_hull_meV_per_atom": 3, "magnetic_order": "none"}, "run_times": {"this_property": ["r²SCAN single point with band energies, 2 runs (7 atoms, 75 k-points): 11 s (bands at 67 k-points) and 13 s (bands at 100 k-points) on 4 vCPUs (AMD EPYC).", "r²SCAN single point with band energies, 4 runs (7 atoms, 75 k-points): from 9 s (bands at 269 k-points) to 10 s (bands at 320 k-points) on 16 vCPUs (AMD EPYC), summing to 38 s.", "BoltzTraP2, band interpolation and Boltzmann transport (7 atoms, 6 bands, 692 irreducible k-points): 34 s on 4 vCPUs (AMD EPYC).", "Together these used 14 vCPU-minutes."]}}